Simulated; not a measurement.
{"formula": "TiNF", "space_group": "Pmmn", "property": "phonon spectrum", "method": {"name": "harmonic phonons by finite displacements in r²SCAN+rVV10", "program": "The DFT code for the forces and phonopy 4.13 for the interpolation, with our own scripts for the force constants and sums", "known_error": "In our tests of r²SCAN on insulators without moments, the highest optical frequency at Γ, without any longitudinal shift, was typically 1.3% from the measured one (91 crystals) and the entropy at 298 K 1.2% (62), with nine in ten within about 6 and 4%, but one soft polar mode was 30% too low."}, "notes": ["The force constants are from frozen waves at 9 distinct wavevectors, on a superlattice that is at least 9 Å across. 2 further waves were calculated apart, and the interpolation doesn't use them.", "The LO–TO splitting is from Born charges and ε∞ found by perturbation theory with r²SCAN.", "The optical frequencies at Γ are without the shift of the longitudinal modes.", "The sums over the modes are given whether or not the crystal survives to each temperature, and leave out anharmonicity and thermal expansion.", "An instability between the calculated wavevectors could be missed, as could a weak one to a uniform strain.", "The Debye temperature is that of a Debye spectrum with the same mean frequency, and can lie far from the usual one, which rests on the sound waves.", "The dispersion's lines are in the reciprocal axes of the conventional cell, and run from Γ up to the wave that doubles the primitive cell. A point with * is interpolated, which is least sure for the lowest branches, and can make a real mode imaginary. At ζ = 0 the longitudinal modes have their shift for that direction. On a superlattice under 10 Å across, a low mode with * can be off by half or more, as one was in our test of HfVGe. Here the interpolation may well make the lowest modes too soft.", "Wavevectors q are in the reciprocal axes of the conventional cell."], "caution": "Some of these results are doubtful; see the notes after them.", "values": {"has_imaginary_modes": false, "highest_frequency_cm-1": 837, "optical_frequencies_at_gamma_cm-1": [117, 159, 164, 191, 216, 256, 278, 344, 401, 442, 488, 559, 584, 636, 668], "highest_longitudinal_frequency_at_gamma_cm-1": 789, "frequencies_at_zone_boundary_cm-1": {"q = (0, 0, 1/2)": [44, 49, 74, 136, 151, 159, 190, 221, 248, 264, 356, 402, 501, 514, 553, 584, 668, 694], "q = (0, 1/2, 1/2)": [132, 132, 150, 150, 205, 205, 248, 248, 303, 303, 491, 491, 494, 494, 560, 560, 817, 817], "q = (0, 1/2, 0)": [132, 132, 150, 150, 206, 206, 250, 250, 315, 315, 490, 490, 491, 491, 543, 543, 820, 820], "q = (1/2, 0, 1/2)": [163, 163, 181, 181, 191, 191, 287, 287, 361, 361, 456, 456, 522, 522, 538, 538, 656, 656], "q = (1/2, 0, 0)": [168, 168, 186, 186, 191, 191, 289, 289, 359, 359, 418, 418, 538, 538, 545, 545, 662, 662], "q = (1/2, 1/2, 1/2)": [174, 174, 212, 212, 215, 215, 309, 309, 406, 406, 464, 464, 496, 496, 512, 512, 816, 816], "q = (1/2, 1/2, 0)": [177, 177, 208, 208, 215, 215, 302, 302, 382, 382, 461, 461, 496, 496, 539, 539, 816, 816]}, "dispersion_cm-1": {"(ζ, 0, 0)": {"ζ = 0": [0, 0, 0, 159, 164, 191, 216, 255, 278, 326, 401, 442, 488, 559, 584, 636, 668, 710], "ζ = 1/8": [42, 76, 128, 167, 188, 213, 216, 256, 292, 326, 408, 435, 472, 553, 590, 626, 660, 708], "ζ = 1/4*": [77, 143, 173, 177, 204, 226, 267, 282, 320, 336, 427, 430, 441, 537, 582, 618, 638, 721], "ζ = 3/8*": [138, 166, 170, 178, 195, 232, 290, 296, 339, 358, 400, 431, 483, 540, 552, 594, 641, 692], "ζ = 1/2": [168, 168, 186, 186, 191, 191, 289, 289, 359, 359, 418, 418, 538, 538, 545, 545, 662, 662]}, "(0, ζ, 0)": {"ζ = 0": [0, 0, 0, 117, 159, 187, 191, 216, 255, 278, 344, 442, 488, 559, 584, 636, 668, 789], "ζ = 1/8": [28, 52, 89, 161, 164, 201, 209, 219, 256, 276, 365, 445, 488, 555, 577, 594, 718, 796], "ζ = 1/4*": [48, 98, 121, 165, 192, 207, 210, 269, 271, 276, 388, 455, 490, 542, 545, 562, 782, 834], "ζ = 3/8*": [101, 127, 138, 162, 205, 211, 229, 262, 298, 308, 438, 473, 495, 534, 537, 543, 807, 834], "ζ = 1/2": [132, 132, 150, 150, 206, 206, 250, 250, 315, 315, 490, 490, 491, 491, 543, 543, 820, 820]}, "(0, 0, ζ)": {"ζ = 0": [0, 0, 0, 117, 159, 164, 191, 216, 255, 278, 344, 401, 488, 522, 559, 584, 668, 692], "ζ = 1/8*": [16, 19, 28, 119, 160, 162, 191, 217, 257, 274, 346, 402, 489, 522, 558, 584, 668, 693], "ζ = 1/4*": [30, 35, 52, 124, 158, 160, 191, 219, 260, 263, 351, 402, 492, 520, 556, 584, 668, 693], "ζ = 3/8*": [41, 46, 68, 131, 153, 160, 191, 220, 252, 263, 355, 402, 498, 517, 554, 584, 668, 693], "ζ = 1/2": [44, 49, 74, 136, 151, 159, 190, 221, 248, 264, 356, 402, 501, 514, 553, 584, 668, 694]}}, "density_of_states": {"bin_width_cm-1": 50, "percent_of_modes": [1, 2, 5, 17, 11, 9, 5, 6, 8, 9, 11, 4, 1, 2, 2, 3, 4]}, "mean_frequency_cm-1": 375, "mean_frequency_by_element_cm-1": {"Ti": 276, "N": 557, "F": 292}, "debye_temperature_of_the_mean_frequency_K": 719, "widest_gap_cm-1": 0, "zero_point_energy_meV_per_atom": 69.7, "vibrational_free_energy_meV_per_atom": {"50 K": 70, "100 K": 68, "200 K": 61, "298 K": 46, "600 K": -35, "1000 K": -198}, "vibrational_entropy_J_per_K_mol_atoms": {"50 K": 0.9, "100 K": 3.8, "200 K": 11.2, "298 K": 17.9, "600 K": 32.7, "1000 K": 44.8}, "isochoric_heat_capacity_J_per_K_mol_atoms": {"50 K": 2.0, "100 K": 7.0, "200 K": 14.6, "298 K": 18.7, "600 K": 23.0, "1000 K": 24.2}, "isochoric_specific_heat_at_298_K_J_per_g_K": 0.694, "mean_on_site_force_constant_N_per_m": {"Ti": 282, "N": 279, "F": 113}, "rms_displacement_along_one_axis_at_298_K_Å": null, "rms_displacement_along_one_axis_at_0_K_Å": null, "rms_displacement_by_axis_at_298_K_Å": null}, "structure": {"origin_choice": 2, "cell": {"a": 3.049, "b": 3.927, "c": 5.692}, "sites": [["Ti", "2a", 0.25, 0.25, 0.1435], ["N", "2b", 0.25, 0.75, 0.082], ["F", "2b", 0.25, 0.75, 0.6233]], "relaxed_in": "r²SCAN+rVV10", "starting_structure": "a calculated one from the Alexandria database"}, "ground_state": {"method": "r²SCAN+rVV10", "program": "dft", "energy_above_hull_meV_per_atom": 60, "magnetic_order": "none"}, "notes_on_the_results": {"notes": ["No mode is imaginary at the wavevectors that were calculated. Between them the interpolation dips to 36i cm⁻¹ in a few modes, which is probably its own error. Calculated directly at q = (0, 1/5, 2/5), where it gave 35i, the lowest mode is 70 cm⁻¹. At its other dips, calculated directly, the lowest mode is 28 cm⁻¹ at q = (0, 1/8, 0) and 42 cm⁻¹ at q = (1/8, 0, 0).", "The zone's boundary is listed only where a wave doubles the cell. The softest mode there has 71% of its kinetic energy on Ti, 18% on N and 10% on F, and moves the atoms mostly along b.", "The spectrum has no gap wider than 6 cm⁻¹.", "The displacements are unsettled and may be far off, and the sums at 50 to 200 K are less sure than the rest, since they rest on the longest waves, which the interpolation makes too soft.", "The remaining notes are on the crystal's structure and ground state.", "Another structure of this formula, one built by analogy with a form of ZrNF, in space group P4/nmm, lies 22 meV per atom below the crystal.", "At its size, the gap in r²SCAN+rVV10 is typically 20 to 40% too narrow, by our tests, and can be under half the real one."]}, "run_times": {"this_property": ["r²SCAN+rVV10 single point, 3 runs (6 atoms): from 10 s (768 k-points) to 15 s (960 k-points) on 4 vCPUs (AMD EPYC), summing to 36 s.", "r²SCAN+rVV10 single point, 49 runs: from 9 s (6 atoms, 960 k-points) to 70 s (48 atoms, 100 k-points) on 16 vCPUs, summing to 24 min.", "r²SCAN DFPT permittivity and Born charges with their ground state (6 atoms, 320 k-points, 1,989-point k-mesh for the density and further k-points of its own for the field's response): 21 s on 16 vCPUs (AMD EPYC).", "phonopy, phonon spectrum and thermal properties from given force constants (6 atoms): 3 s on 4 vCPUs (AMD EPYC).", "phonopy, phonon density of states from given force constants (6 atoms): 2 s on 4 vCPUs (AMD EPYC).", "phonopy, phonon dispersion from given force constants (6 atoms): 2 s on 4 vCPUs (AMD EPYC).", "Together these used 6.6 vCPU-hours."]}}